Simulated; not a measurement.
{"formula": "Sr2AuIn3", "space_group": "Fmmm", "property": "Bader charges", "method": {"name": "r²SCAN, with Bader's analysis of the density", "program": "our DFT code", "known_error": "In our tests on over 100 crystals, our DFT code's and VASP's mean charges of an element differed by 0.01 e in the median, and by about 0.3 e at most, in perchlorates, where our DFT code's match a calculation with all the electrons."}, "notes": ["Sites are numbered by element in the order of the structure's list, and are given only where an element's atoms differ by 0.05 e or more.", "A Bader charge is not an oxidation state: in a salt it's usually smaller, and in an alloy it also counts how the atoms share the space.", "Our own script averages the atoms' charges, and gives any maximum of the density on a bond between two like atoms of a non-metal or metalloid to those atoms.", "Electrons between the atoms, as in an electride, count as an atom's unless the density has a maximum there.", "The values leave out spin–orbit coupling."], "caution": "The crystal's structure or ground state is in some doubt; see the notes after the results.", "structure": {"cell": {"a": 8.025, "b": 9.947, "c": 17.209}, "sites": [["Sr", "8f", 0.25, 0.25, 0.25], ["Sr", "8g", 0.2439, 0, 0], ["Au", "8i", 0, 0, 0.1673], ["In", "8i", 0, 0, 0.3295], ["In", "16m", 0, 0.2449, 0.0856]], "relaxed_in": "r²SCAN", "starting_structure": "a calculated one from the Alexandria database"}, "values": {"mean_charges_e": {"Sr": 1.37, "Au": -1.25, "In": -0.5}, "charges_of_unlike_sites_e": {"In1": -0.42, "In2": -0.54}, "mean_basin_volumes_Å3": {"Sr": 20.3, "Au": 34.0, "In": 32.4}}, "ground_state": {"method": "r²SCAN", "program": "our DFT code", "energy_above_hull_meV_per_atom": 52, "magnetic_order": "none"}, "notes_on_the_results": {"notes": ["The remaining notes are on the crystal's structure and ground state.", "Another structure of this formula, one from Alexandria in space group Cm, lies 32 meV per atom below the crystal."]}, "run_times": {"this_property": ["Our DFT code, r²SCAN single point with Bader charges (12 atoms, 252 k-points): 17 s on 16 vCPUs (Intel Xeon)."]}}